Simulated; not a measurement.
{"formula": "WFe2Pt", "space_group": "I-4m2", "property": "magnetocrystalline anisotropy and orbital moments", "method": {"name": "r²SCAN with spin–orbit coupling, in the projected form, by second variation, summed by tetrahedra", "program": "dft", "known_error": "On 20 ferromagnetic metals in our tests, given their measured structures and orders, it had the measured easy direction for 16 and the anisotropy constant within a factor of two for 10, but another order can reverse its sign. r²SCAN has no unique form for spins that can tilt. On 60 random magnets with small cells, in the DFT code but with smearing, older PAW data and coarser k-meshes, the spin–orbit part in its multicollinear form, which we trust less, differed from the projected form's by a median of 21%, and had the other sign for 6. In the projected form, second variation came within 10% of self-consistent runs for 56 of the 58 of those that had both."}, "notes": ["The anisotropy field is 2K/M, the magnetic hardness is √(K/μ₀M²), and the bound on the energy product is for a coercivity as large as that field.", "With so heavy an element, second variation can be a third off a self-consistent result.", "The anisotropy is for 0 K, and includes the dipolar energy. We haven't tested the orbital moments against measurements.", "An element's sites are numbered as they come in the structure.", "The remaining notes are on the crystal's structure and ground state.", "r²SCAN puts the magnetic metals Cr, Fe and Co too low in energy beside many of their compounds, so one that has been made can seem unstable, most of all where that element is among its competing phases.", "r²SCAN can give a metal moments that are too large, or that the real one lacks, and can choose the wrong order."], "structure": {"cell": {"a": 3.723, "c": 7.785}, "sites": [["W", "2a", 0, 0, 0], ["Fe", "2b", 0, 0, 0.5], ["Fe", "2c", 0, 0.5, 0.25], ["Pt", "2d", 0, 0.5, 0.75]], "relaxed_in": "r²SCAN", "starting_structure": "a calculated one from the Alexandria database"}, "values": {"anisotropy_constant_MJ_per_m3": 4.28, "anisotropy_energy_meV_per_magnetic_atom": 0.72, "easy_axis": "c", "direction_is_clear_of_the_k_point_error": true, "anisotropy_field_T": 13, "magnetic_hardness_parameter": 2.8, "bound_on_the_energy_product_kJ_per_m3": 137, "spin_magnetisation_T": 0.83, "orbital_moments_μB": {"spins along c": {"W": 0.057, "Fe1": 0.101, "Fe2": 0.065, "Pt": -0.002}, "spins along a": {"W": 0.001, "Fe1": 0.066, "Fe2": 0.073, "Pt": 0.021}}}, "ground_state": {"method": "r²SCAN", "program": "dft", "energy_above_hull_meV_per_atom": 166, "magnetic_order": "ferrimagnetic"}, "notes_on_the_results": {"notes": ["Spin–orbit coupling is added to the collinear state by second variation. In r²SCAN the spin moments within atomic spheres are W −0.63, Fe1 2.62, Fe2 2.29, Pt −0.05 μB. The magnetic atoms are taken to be those of Fe1 and Fe2.", "The easy axis is c. Spins at right angles to it, along a, cost 0.72 meV per magnetic atom more, so K = 4.28 MJ/m³, to within about 0.12 from the k-points and how they are summed.", "In meV per magnetic atom, the energy along a less that along c is made of +0.70 from spin–orbit coupling in second variation with smearing, +0.00 from removing the smearing and +0.02 from the dipolar fields between the atoms (without a sample's shape). Half the change in each element's spin–orbit energy is W +0.67, Fe +0.06, Pt −0.01. That splits what two elements cause together equally between them, and would add up to the first part if second order were exact.", "Orbital moments are means over a site's atoms, projected on orthogonalised (Löwdin) atomic orbitals, in second variation, and positive where parallel to the atom's spin.", "The dipolar part is summed over the spin density of the run without spin–orbit coupling. It leaves out each atom's field on itself, taking an atom to be all the points that lie nearest to it.", "In its projected form, r²SCAN sees the spin density only along the direction that is being tested, so a tilt of the spins away from that direction has no exchange field.", "The finest k-mesh has 23,328 points. The directions' energies are summed on it by tetrahedra, which have no smearing but converge more slowly with the k-mesh. The density, the spin and orbital moments and the elements' shares have a Gaussian smearing of 0.1 eV. The PAW data and the cutoff, of 627 eV, are the defaults of the DFT code."]}, "run_times": {"this_property": ["r²SCAN single point (4 atoms, 864 k-points, spin-polarised): 30 s on 4 vCPUs (Intel Xeon).", "NumPy and SciPy, dipolar sum over the spin density: 3 s on 4 vCPUs (Intel Xeon).", "r²SCAN single point with force-theorem magnetic anisotropy, continued from the converged state, 2 runs (4 atoms, 864 k-points, spin-polarised): 4.5 min (6,912-point k-mesh for the non-self-consistent bands) and 13 min (23,328-point k-mesh for the non-self-consistent bands) on 4 vCPUs (Intel Xeon).", "Together these used 73 vCPU-minutes."]}}